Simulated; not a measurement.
{"formula": "AgInS2", "space_group": "I-42d", "property": "the band gap in LAK, TASK, mTASK or HLE17, semilocal stand-ins for a hybrid", "method": {"name": "a meta-GGA made for gaps, starting from the crystal as relaxed in r²SCAN", "program": "VASP 6.6.1", "settings": {"functional": "TASK"}, "run_in": "TASK", "in_general": "Each meta-GGA is self-consistent on the ground state's structure and magnetic order, without spin–orbit coupling. In our tests against measured gaps, mean errors for s–p semiconductors and wide-gap insulators were: TASK +0.1 and −0.5 eV, mTASK +0.4 and +0.5, LAK −0.2 and −2.4, HLE17 −0.3 and −1.7, and r²SCAN −0.6 and −2.5. All were low for oxides with empty d shells, and TASK averaged −0.7 in oxides and fluorides. VASP gives the levels, and our own scripts find the band edges. Any check in GPAW calls Libxc through a wrapper of our own for LAK and HLE17, and makes some of its PAW files afresh."}, "structure": {"cell": {"a": 5.897, "c": 11.328}, "sites": [["Ag", "4a", 0, 0, 0], ["In", "4b", 0, 0, 0.5], ["S", "8d", 0.2618, 0.25, 0.125]], "relaxed_in": "r²SCAN", "starting_structure": "a measured one from the Crystallography Open Database"}, "values": {"band_gap_in_TASK_in_eV": 1.65, "excess_of_the_least_direct_gap_over_the_band_gap_in_TASK_in_eV": 0}, "notes_on_the_results": {"notes": ["Band gap in TASK, by VASP, on the structure that r²SCAN gave: 1.65 eV, direct, at Γ.", "Band gap in r²SCAN itself, by our DFT code in the ground state: 0.82 eV, direct, at Γ."]}, "run_times": {"this_calculation": ["VASP, TASK ground state and band-edge search (8 atoms, 5×5×5 k-mesh): 4.1 min on 16 vCPUs (AMD EPYC)."]}}